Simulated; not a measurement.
{"formula": "NaNO2", "space_group": "Imm2", "property": "the optical frequencies, with the atoms that move in each", "method": {"name": "lattice dynamics at Γ, starting from the crystal as relaxed in r²SCAN+D3", "program": "our DFT code", "run_in": "r²SCAN+D3", "as_run": ["Our DFT code calculated the vibrations at Γ by perturbation theory in r²SCAN+D3, for the relaxed crystal."], "in_general": "The harmonic frequencies at the zone centre of the primitive cell are calculated in the ground state's own method and magnetic order, for a metal or an insulator. They leave out the longitudinal shift, anharmonicity and the rest of the zone, so they can't show that a crystal is stable. Against 15 or more crystals' measurements, r²SCAN's and HSE06's highest frequency was typically 2 or 3% off, more if soft. Our DFT code gives the force constants, or VASP the forces on displaced atoms, from which our own scripts take them. The scripts impose the crystal's symmetry and the acoustic sum rule, and find the modes."}, "notes": ["Our DFT code calculated the vibrations at Γ by perturbation theory in r²SCAN+D3, for the relaxed crystal."], "values": {"lowest_optical_vibration_at_Γ_in_cm⁻¹": 146, "highest_vibration_at_Γ_without_the_longitudinal_shift_in_cm⁻¹": 1370}, "structure": {"cell": {"a": 3.439, "b": 5.375, "c": 5.479}, "sites": [["Na", "2a", 0, 0, 0], ["N", "2a", 0, 0, 0.464], ["O", "4d", 0, 0.1963, 0.5885]], "relaxed_in": "r²SCAN+D3", "starting_structure": "a measured one from the Crystallography Open Database"}, "notes_on_the_results": {"notes": ["Optical vibrations at Γ in cm⁻¹, each with the element that has the largest share of its kinetic energy: 146 (100% O), 172 (66% O), 175 (59% Na), 224 (67% Na), 225 (51% O), 252 (47% O), 845 (82% O), 1252 (64% N), 1370 (53% N). In a polar crystal these are the transverse frequencies.", "Each element's frequency in cm⁻¹, if one of its atoms moved in every primitive cell, all in step, with the other atoms held, as a root mean square over sites and directions: Na 171, N 849 and O 599. That leaves out the forces between an atom and its own copies, the nearest 3.4 Å away, so an atom that moved alone could be far faster. The root mean square of all the frequencies at Γ, with the three acoustic ones as zero, is 606 cm⁻¹."]}, "run_times": {"this_calculation": ["Our DFT code, r²SCAN+D3 DFPT Γ-point phonons with their ground state (4 atoms, 180 k-points): 41 s on 4 vCPUs (Intel Xeon)."]}}